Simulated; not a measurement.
{"formula": "CaLa2HfAs4", "space_group": "P2/m", "property": "relaxed structure and formation energy", "method": {"name": "r²SCAN+rVV10", "program": "dft"}, "notes": ["A learned potential took the relaxation's first steps, and DFT finished it. No distortion of lower symmetry was looked for, except any that an order of spins or orbitals brings, so the crystal may be unstable against one.", "The values with spin–orbit coupling rest on a further run, with no atom moved. All the others leave it out.", "The hull is built from a list of measured and predicted phases of these elements, in the same method. Most of those were relaxed by a learned potential and then loosely by DFT, which in a few left the potential's cell as it was.", "In our tests the cohesive energies of 22 transition metals missed by 0.4 eV per atom on average, and a compound carries its elements' errors in proportion.", "The states at the Fermi level are averaged over about 0.1 eV.", "A label such as La1 counts that element's sites, in the structure's order.", "Our list of phases has no other structure of this formula, so none was compared."], "structure": {"cell": {"a": 7.159, "b": 4.17, "c": 7.276, "beta": 109.19}, "sites": [["Ca", "1a", 0, 0, 0], ["La", "1e", 0.5, 0.5, 0], ["La", "1g", 0.5, 0, 0.5], ["Hf", "1f", 0, 0.5, 0.5], ["As", "2m", 0.2231, 0, 0.7293], ["As", "2n", 0.231, 0.5, 0.2599]], "relaxed_in": "r²SCAN+rVV10", "before_relaxation": {"source": "a calculated one from the Alexandria database", "space_group": "P2/m", "cell": {"a": 7.183, "b": 4.19, "c": 7.32, "beta": 109.22}, "sites": [["Ca", "1a", 0, 0, 0], ["La", "1e", 0.5, 0.5, 0], ["La", "1g", 0.5, 0, 0.5], ["Hf", "1f", 0, 0.5, 0.5], ["As", "2m", 0.2237, 0, 0.7293], ["As", "2n", 0.2318, 0.5, 0.2604]]}}, "values": {"formation_energy_eV_per_atom": -1.524, "energy_above_hull_meV_per_atom": 76, "cohesive_energy_eV_per_atom": 5.22, "band_gap_eV": 0.0, "states_at_fermi_level_per_eV_per_atom": 0.12, "unenhanced_sommerfeld_coefficient_mJ_per_K2_per_mol_of_atoms": 0.28, "density_g_per_cm3": 6.44, "volume_Å3_per_atom": 25.64, "magnetic_order": "none", "formation_energy_with_spin_orbit_eV_per_atom": -1.525, "band_gap_with_spin_orbit_eV": 0.0, "states_at_fermi_level_with_spin_orbit_per_eV_per_atom": 0.12, "dimensions_of_bonding": 3, "is_polar": false, "nearest_neighbours_Å": {"Hf–As": 2.77, "Ca–As": 2.92, "La–As": 2.98}, "neighbours": {"Ca": "6 As (2 at 2.92 and 4 at 2.93 Å) [CaAs₆ octahedron, angles 83 to 97°]", "La1": "6 As (4 at 3.10 and 2 at 3.11 Å) [LaAs₆ octahedron, angles 85 to 95°]", "La2": "6 As at 2.98 Å [LaAs₆ octahedron, angles 85 to 95°]", "Hf": "6 As (2 at 2.77 and 4 at 2.82 Å) [HfAs₆ octahedron, angles 84 to 96°]", "As1": "2 Hf at 2.82 Å, 1 Ca at 2.92 Å and 3 La (1 at 2.98 and 2 at 3.10 Å)", "As2": "1 Hf at 2.77 Å, 2 Ca at 2.93 Å and 3 La (2 at 2.98 and 1 at 3.11 Å)"}, "lowest_mixture_of_other_formulas": [{"formula": "LaAs", "space_group": "Fm-3m", "share_of_atoms": 0.5, "formation_energy_eV_per_atom": -1.834, "structure_is_from": "the Materials Project"}, {"formula": "CaHfAs2", "space_group": "R-3m", "share_of_atoms": 0.5, "formation_energy_eV_per_atom": -1.367, "structure_is_from": "Alexandria"}], "energy_above_that_mixture_meV_per_atom": 76}, "notes_on_the_results": {"notes": ["Through its 6 As, Ca shares edges with 2 Ca, 6 La and 4 Hf, and corners with 6 La. Through its 6 As, La1 shares edges with 4 Ca, 6 La and 2 Hf, and corners with 6 Hf. Through its 6 As, La2 shares edges with 2 Ca, 6 La and 4 Hf, and corners with 6 Ca. Through its 6 As, Hf shares edges with 4 Ca, 6 La and 2 Hf, and corners with 6 La.", "The formation energy is relative to fcc Ca, double hcp La, hcp Hf and grey As.", "No lower state came from starting with parallel spins.", "It has no gap, as the valence and conduction bands overlap, by at least 0.50 eV.", "With spin–orbit coupling it has no gap, as the valence and conduction bands overlap by at least 0.53 eV. Without it there is none, as they overlap by at least 0.50 eV. The two overlaps come from different k-points, so a change in them needn't all be the coupling's."], "on_the_method": {"known_error": "On compounds with a large volume per atom in our tests, it missed measured formation enthalpies by 0.06 eV per atom and volumes by 1.7% on average. Its competing phases and elements may have used any of our builds. Put on one zero, their energies agreed within 0.13 meV per atom in nine of ten, but about one magnetic run in fifty ended in another state."}}, "run_times": {"relaxation_and_ground_state": ["The learned potential PET-MAD, first guess at the structure, which DFT may not use (8 atoms): 13 s on 4 vCPUs (AMD EPYC).", "r²SCAN+rVV10 single point, 2 runs (8 atoms): 12 s (144 k-points, light settings) and 17 s (48 k-points, spin-polarised) on 4 vCPUs (AMD EPYC).", "r²SCAN+rVV10 single point, 3 runs (8 atoms): from 9 s (144 k-points, spin-polarised, light settings) to 10 s (420 k-points) on 16 vCPUs (AMD EPYC), summing to 28 s.", "r²SCAN+rVV10 relaxation (8 atoms, 200 k-points, 5 steps): 14 s on 16 vCPUs (AMD EPYC).", "r²SCAN+rVV10 single point with band energies, 3 runs (8 atoms, 240 k-points): from 9 s (bands at 19 k-points) to 38 s (bands at 1,018 k-points) on 16 vCPUs (AMD EPYC), summing to 63 s.", "r²SCAN+rVV10 single point with density of states (8 atoms, 96 k-points, 768-point k-mesh for the density of states): 19 s on 16 vCPUs (AMD EPYC).", "r²SCAN+rVV10+SOC single point with density of states (8 atoms, 96 k-points, 768-point k-mesh for the density of states): 46 s on 16 vCPUs (AMD EPYC).", "r²SCAN+rVV10+SOC single point with band energies (8 atoms, 96 k-points, bands at 14 k-points): 15 s on 16 vCPUs (AMD EPYC).", "Together these used 52 vCPU-minutes."]}}